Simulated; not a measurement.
{"formula": "In4As3P", "space_group": "P-43m", "property": "point defect", "of": {"defect": "Sn on In's site"}, "method": {"name": "HSE06 supercell at one k-point, with the atoms relaxed from where r²SCAN+rVV10 left them after a search in PBEsol, and corrected for its size, with r²SCAN+rVV10's changes of energy in a larger supercell of 96 atoms", "program": "VASP 6.6.1, with our DFT code for the band gap and the permittivities, and pydefect 0.10.1 for the correction", "known_error": "Twenty donors' levels were 0.13 eV from measured ones on average, but the eight deeper than 0.1 eV were 0.3 off and the worst 1.2; those tests had no larger supercell and no relaxation in the hybrid."}, "notes": ["A shallow level's depth isn't the hybrid's own, since the model takes its mass and permittivity from the study in r²SCAN."], "caution": "Some of these results are doubtful; see the notes after them.", "values": {"host_band_gap_eV": 0.65, "stable_charges": [1, 0], "transition_levels": [{"charges": "+1/0", "above_valence_band_eV": 0.65, "below_conduction_band_eV": 0.0, "kind": "shallow donor"}]}, "structure": {"cell": {"a": 6.032}, "sites": [["In", "4e", 0.246, 0.246, 0.246], ["As", "3c", 0, 0.5, 0.5], ["P", "1a", 0, 0, 0]], "relaxed_in": "r²SCAN+rVV10", "starting_structure": "an ordered model of a disordered alloy, made by putting other elements into a structure from the Materials Project or the Crystallography Open Database and relaxing it with the learned potential PET-OMat"}, "ground_state": {"method": "r²SCAN+rVV10", "program": "our DFT code", "energy_above_hull_meV_per_atom": 3, "magnetic_order": "none"}, "notes_on_the_results": {"notes": ["Charges from +1 to −1 were calculated, in a supercell of 48 atoms whose images lie 10.4 Å apart. There, at one mean-value k-point, away from Γ, VASP relaxed twelve defect structures with PBEsol, and then, with r²SCAN+rVV10, the best at each charge that the defect held. A relaxation stops, often at its first step in the second functional, once it is predicted to gain under 4 meV more in the first or 8 meV in the second, and that gain is counted. One that runs out of steps may have up to 50 meV left. The size correction (after Kumagai and Oba) uses a static permittivity of 13.9, from our DFT code's perturbation theory with r²SCAN. That functional gives this crystal a direct gap of only 0.37 eV, so the permittivity is a rough one, from a coarse k-mesh that avoids the points of high symmetry.", "VASP then relaxed the perfect cell and three of the defect's structures in HSE06, on the same lattice but without dispersion forces. The perfect cell's atoms hardly moved. The valence-band top is the perfect cell's highest level, moved by r²SCAN's step from its k-point to the true top, and the gap of 0.7 eV is HSE06's by our DFT code.", "With r²SCAN+rVV10, VASP also relaxed the states that are stable or nearly so in a larger supercell, of 96 atoms whose images lie 14.8 Å apart, and corrected them likewise. That changed their energies by 0.00 eV at +1. HSE06 wasn't run in that cell, and its energies at those charges are given the same changes.", "As the Fermi level rises through the gap, the defect's charge goes from +1 to 0. (+1/0) is shallow: no deeper state of its electron was found, and a hydrogen-like model with a calculated band mass of 0.056 free-electron masses binds it by under 0.01 eV. No negative state was found to be stable in the gap.", "Counting from the valence-band top, the study from r²SCAN+rVV10's energies, in the same gap, has (+1/0) shallow, under 0.01 eV from the conduction-band bottom by a hydrogen-like model.", "At a charge of +1, it has 1 P at 2.55 Å and 3 As at 2.62 Å, where In had 1 P at 2.57 Å and 3 As at 2.63 Å.", "The defect's own relaxation in HSE06 gained 0.00 eV at +1, 0.00 eV at 0 and 0.01 eV at −1.", "With so narrow a gap in r²SCAN the bands are far from parabolic, so the band mass is rough, and so is a shallow level's depth. Only the nearest neighbours are listed, so longer bonds may be left out.", "Another form of this crystal is 1 meV per atom lower, so this one may be unstable to a distortion that this supercell can't hold.", "The remaining notes are on the crystal's structure and ground state.", "In r²SCAN+rVV10, a gap as narrow as this crystal's is often half the real one, or less."]}, "run_times": {"this_property": ["Our DFT code, r²SCAN single point, 2 runs (8 atoms): 6 s (54 k-points) and 9 s (256 k-points) on 4 vCPUs (AMD EPYC).", "Our DFT code, r²SCAN single point with band energies, 4 runs (8 atoms, 5×5×5 k-mesh): from 6 s (bands at 2 k-points) to 11 s (bands at 4 k-points) on 4 vCPUs (AMD EPYC), summing to 37 s.", "Our DFT code, HSE06 single point with band energies (8 atoms, 5×5×5 k-mesh, bands at 2 k-points): 53 s on 16 vCPUs (AMD EPYC).", "Our DFT code, r²SCAN DFPT permittivity and Born charges with their ground state (8 atoms, 54 k-points): 2.2 min on 4 vCPUs (AMD EPYC).", "Our DFT code, r²SCAN DFPT Γ-point phonons with their ground state (8 atoms, 54 k-points): 11 min on 4 vCPUs (AMD EPYC).", "pydefect, finite-size charge corrections, 14 runs: 1 to 3 s each on 4 vCPUs, summing to 26 s.", "Its runs, timed or not, include those on the perfect crystal, and the semilocal search for the defect's structures."]}}